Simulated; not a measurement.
{"material": "amorphous Al₅₂Ca₃₅Si₁₃ oxide", "family": "silicate glasses and oxynitrides", "design": {"base": "Al", "second": "Ca", "second_percent": 35, "third": "Si", "third_percent": 13, "fourth": null, "fourth_percent": 0, "nitrogen": 0}, "nominal_atomic_percent": {"Al": 21.76, "Ca": 14.64, "O": 58.16, "Si": 5.44}, "method": "One cell of this glass, which learned potentials quenched from the melt and DFT then relaxed. One cell's values scatter about the glass's. Springs kept the hot anions from pairing. So fast a quench leaves more disorder than a real glass has, and the composition may really crystallise or unmix. VASP then calculated the cells in r²SCAN+rVV10 at one k-point, without spin. A cell counts as relaxed if no force is over 0.15 eV/Å. A learned potential proposes how the ions follow a strain or a field, and directions in which it slides are pinned. That can leave one cell's modulus a fifth too high. The moduli are Voigt's averages, an upper bound. Neighbours are counted within 1.32 times the cation's usual distance to its three nearest anions, and their means are over the cations. The mean bond length averages each kind of bond's median. The formation energy is from the elements' crystals and molecules, whose runs had their own cutoff and k-meshes, with no correction. The electrons' responses are plain r²SCAN's. The spectrum is of independent electrons on a finer mesh, with the empty bands raised by HSE06's shift. Tauc's line is fitted where α is 30,000 to 200,000 per cm, and no gap is given where it ends well below the cells' lowest transitions. The index is at 633 nm, from ε∞ in a finite field, with that spectrum's dispersion.", "check_against_measurements": {"summary": "Against measurements on dense films and bulk glasses of oxides and oxynitrides, this method's mean error, and its root-mean-square error in a change, were: density 1% low and 5% (45 cases); Young's modulus 18% low and 21% (29 cases); index 1% high and 3% (34 cases); dielectric constant κ 3% low and 37% (76 cases); Tauc gap 13% low and 23% (31 cases, and 1 with no value). Over amorphous materials of all sorts, they were 1% high and 2% for 50 bond lengths, and 1% high and 13% for 53 coordination numbers. No formation energy or thermal conductivity was compared.", "properties": {"density": {"bar": "met", "least_change_taken_as_resolved": "12%"}, "Young's modulus": {"bar": "missed, with an error in a change of 21% (23% among films), against a bar of 11% and 64% for predicting no change", "least_change_taken_as_resolved": "26%"}, "refractive index": {"bar": "missed, with an error in a change of 4.1% among films, against a bar of 3.5% and 19% for predicting no change", "least_change_taken_as_resolved": "7%"}, "dielectric constant κ": {"bar": "missed, with an error in a change of 37% (45% among films), against a bar of 15% and 90% for predicting no change", "least_change_taken_as_resolved": "45%"}, "Tauc gap": {"bar": "missed, with an error in a change of 23%, against a bar of 9% and 39% for predicting no change", "least_change_taken_as_resolved": "26%"}, "mean bond length": {"bar": "missed, with an error in a change of 2.7% among films, against a bar of 2% and 22% for predicting no change", "least_change_taken_as_resolved": "4%"}, "mean coordination number": {"bar": "missed, with an error in a change of 13% (15% among films), against a bar of 10% and 69% for predicting no change", "least_change_taken_as_resolved": "17%"}}}, "atoms_in_the_cell": {"Al": 22, "Ca": 15, "O": 60, "Si": 6}, "density_g_per_cm3": 2.766, "youngs_modulus_gpa": 83.05, "mean_coordination": 4.674, "mean_bond_length_angstrom": 2.021, "formation_energy_ev_per_atom": -3.233, "bulk_modulus_gpa": 61.049, "shear_modulus_gpa": 32.613, "failures": [], "structure_from_the_learned_potential": {"cubic_cell_side_angstrom": 11.183, "positions_angstrom": {"Al": [[0.205, 0.834, 3.872], [11.127, 6.603, 3.735], [0.54, 6.366, 6.68], [0.883, 6.915, 1.255], [8.354, 4.334, 6.934], [8.39, 10.534, 9.292], [3.725, 4.312, 4.287], [10.387, 8.974, 7.974], [9.244, 5.263, 1.407], [7.213, 1.881, 8.738], [8.501, 10.389, 1.26], [4.889, 5.781, 9.43], [0.086, 4.042, 10.951], [5.86, 10.265, 11.178], [8.947, 7.248, 5.914], [0.884, 3.529, 5.226], [3.147, 1.345, 4.551], [1.174, 1.156, 0.849], [3.434, 6.426, 6.812], [5.678, 0.493, 6.417], [3.996, 7.949, 0.182], [11.086, 9.618, 10.867]], "Ca": [[1.589, 9.449, 2.43], [6.998, 7.92, 2.674], [1.367, 9.601, 5.818], [7.399, 4.517, 10.248], [7.977, 7.769, 10.503], [5.942, 5.874, 5.67], [5.436, 8.747, 8.616], [6.429, 2.425, 3.972], [1.642, 6.993, 9.564], [4.327, 3.006, 7.228], [3.004, 3.853, 0.78], [3.677, 7.187, 3.247], [9.178, 1.26, 6.021], [11.17, 0.915, 8.861], [5.817, 5.204, 1.61]], "O": [[2.348, 7.8, 0.669], [10.991, 8.457, 4.179], [1.755, 0.281, 4.523], [8.71, 9.041, 8.456], [6.73, 10.461, 9.68], [4.094, 1.136, 5.961], [10.596, 6.135, 2.082], [5.769, 1.351, 7.958], [11.072, 10.456, 7.352], [1.945, 7.276, 7.111], [0.747, 0.005, 10.734], [2.457, 3.065, 4.52], [1.103, 5.487, 0.043], [5.484, 0.641, 0.854], [9.356, 10.244, 10.84], [7.864, 6.221, 0.921], [4.721, 7.611, 6.8], [8.022, 6.064, 6.785], [7.106, 2.161, 10.48], [5.059, 7.341, 1.44], [8.729, 0.894, 8.49], [8.096, 3.878, 5.23], [10.462, 7.602, 6.781], [3.847, 7.131, 9.755], [0.426, 0.375, 2.214], [6.481, 6.573, 9.388], [1.5, 7.004, 2.973], [8.914, 4.181, 2.751], [0.344, 5.453, 8.157], [3.496, 5.812, 5.184], [11.17, 8.514, 0.994], [9.92, 3.572, 7.211], [2.949, 1.421, 0.957], [9.411, 6.206, 4.489], [1.279, 3.25, 6.956], [7.995, 0.849, 1.469], [6.419, 2.995, 1.719], [0.543, 5.374, 5.179], [3.646, 10.22, 2.004], [7.081, 0.961, 5.493], [3.855, 4.784, 2.633], [6.976, 5.711, 3.678], [5.109, 3.736, 5.191], [0.104, 8.63, 9.427], [8.96, 9.494, 2.682], [4.165, 5.21, 7.873], [10.933, 2.335, 4.651], [7.385, 3.56, 8.15], [9.59, 4.436, 11.088], [8.546, 8.756, 5.141], [5.66, 8.007, 4.464], [0.831, 2.849, 0.755], [10.158, 10.908, 4.571], [0.266, 3.155, 9.381], [3.311, 8.979, 4.96], [4.513, 9.431, 10.601], [4.321, 1.342, 3.205], [4.943, 4.56, 10.68], [5.44, 9.937, 6.487], [7.087, 9.388, 0.893]], "Si": [[6.824, 1.755, 0.834], [9.644, 9.42, 4.14], [0.15, 3.867, 7.947], [4.777, 8.757, 5.58], [8.368, 4.96, 4.021], [4.028, 0.551, 1.805]]}}, "structure_relaxed_by_dft": {"cubic_cell_side_angstrom": 11.172, "positions_angstrom": {"Al": [[0.196, 0.841, 3.866], [11.12, 6.605, 3.729], [0.539, 6.365, 6.674], [0.888, 6.91, 1.252], [8.344, 4.325, 6.932], [8.376, 10.517, 9.272], [3.719, 4.311, 4.283], [10.368, 8.947, 7.964], [9.247, 5.249, 1.401], [7.196, 1.875, 8.737], [8.508, 10.38, 1.254], [4.891, 5.772, 9.423], [0.099, 4.031, 10.934], [5.855, 10.254, 11.167], [8.933, 7.242, 5.902], [0.88, 3.541, 5.203], [3.136, 1.347, 4.556], [1.174, 1.147, 0.846], [3.433, 6.423, 6.808], [5.66, 0.493, 6.416], [3.991, 7.949, 0.176], [11.081, 9.599, 10.852]], "Ca": [[1.583, 9.438, 2.435], [6.993, 7.916, 2.667], [1.367, 9.604, 5.824], [7.393, 4.513, 10.239], [7.997, 7.746, 10.498], [5.932, 5.865, 5.663], [5.453, 8.732, 8.607], [6.431, 2.433, 3.969], [1.65, 6.978, 9.557], [4.347, 3.012, 7.226], [3.014, 3.845, 0.789], [3.676, 7.18, 3.237], [9.148, 1.273, 5.997], [11.125, 0.911, 8.856], [5.813, 5.204, 1.609]], "O": [[2.343, 7.801, 0.655], [10.974, 8.454, 4.185], [1.742, 0.287, 4.522], [8.69, 9.016, 8.449], [6.72, 10.47, 9.671], [4.071, 1.138, 5.975], [10.596, 6.123, 2.076], [5.753, 1.348, 7.956], [11.046, 10.439, 7.358], [1.946, 7.27, 7.116], [0.756, 11.168, 10.72], [2.451, 3.065, 4.495], [1.113, 5.478, 0.043], [5.481, 0.635, 0.866], [9.351, 10.233, 10.816], [7.859, 6.204, 0.922], [4.727, 7.599, 6.794], [8.015, 6.052, 6.77], [7.092, 2.17, 10.473], [5.06, 7.34, 1.429], [8.706, 0.893, 8.474], [8.099, 3.864, 5.227], [10.446, 7.589, 6.773], [3.853, 7.126, 9.739], [0.421, 0.367, 2.21], [6.487, 6.563, 9.388], [1.501, 7.019, 2.97], [8.912, 4.169, 2.743], [0.33, 5.452, 8.152], [3.488, 5.809, 5.181], [11.149, 8.506, 1.001], [9.905, 3.556, 7.222], [2.949, 1.409, 0.969], [9.398, 6.206, 4.473], [1.288, 3.273, 6.929], [7.995, 0.849, 1.461], [6.4, 2.997, 1.724], [0.537, 5.38, 5.169], [3.654, 10.194, 2.017], [7.055, 0.968, 5.486], [3.854, 4.792, 2.631], [6.965, 5.692, 3.675], [5.106, 3.736, 5.184], [0.091, 8.596, 9.42], [8.946, 9.488, 2.681], [4.165, 5.204, 7.867], [10.917, 2.344, 4.64], [7.361, 3.554, 8.14], [9.591, 4.436, 11.061], [8.529, 8.754, 5.145], [5.655, 7.994, 4.452], [0.836, 2.842, 0.76], [10.136, 10.91, 4.564], [0.292, 3.141, 9.37], [3.303, 8.972, 4.964], [4.507, 9.426, 10.582], [4.321, 1.333, 3.219], [4.937, 4.552, 10.674], [5.437, 9.929, 6.483], [7.09, 9.381, 0.884]], "Si": [[6.815, 1.757, 0.838], [9.628, 9.418, 4.142], [0.158, 3.863, 7.938], [4.776, 8.75, 5.573], [8.365, 4.949, 4.015], [4.031, 0.542, 1.818]]}}, "run_times": ["melt and quench on the learned potential PET-MAD-S 1.6 (with VASP's single points, to correct its pressure), 6 runs (100 to 103 atoms): 6,328 to 8,104 s each on 4 vCPUs (AMD EPYC).", "r²SCAN+rVV10 relaxation in VASP, 6 runs (100 to 103 atoms): 251 to 559 s each on 16 vCPUs (AMD EPYC, Intel Xeon).", "r²SCAN response to a field in VASP, 4 runs (100 to 103 atoms): 1,422 to 1,645 s each on 16 vCPUs (AMD EPYC).", "r²SCAN+rVV10 force constants in VASP, 4 runs (100 to 103 atoms): 692 to 1,077 s each on 16 vCPUs (AMD EPYC, Intel Xeon).", "r²SCAN+rVV10 elastic constants in VASP, 6 runs (100 to 103 atoms): 770 to 1,241 s each on 16 vCPUs (AMD EPYC, Intel Xeon).", "HSE06 levels in VASP, 4 runs (100 to 103 atoms): 126 to 193 s each on 16 vCPUs (AMD EPYC, Intel Xeon).", "r²SCAN optical spectrum in VASP, 4 runs (100 to 103 atoms): 624 to 842 s each on 16 vCPUs (AMD EPYC)."]}